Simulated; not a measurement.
{"formula": "CsKGeSe2S", "space_group": "C2/m", "property": "refractive index and optical absorption", "method": {"name": "r²SCAN+rVV10 by independent particles, moved to HSE06's gap, without excitons, local fields, phonons or spin–orbit coupling", "program": "dft", "known_error": "In our tests on 54 crystals with direct gaps over 1.2 eV, it missed the refractive index measured below the gap by 3% on average, while Abbe numbers were about a quarter too high, and absorption near the edge was often only half the measured."}, "notes": ["The onsets share the error of HSE06's gap. In our tests on 150 semiconductors to which it gave 1 to 4 eV, HSE06 missed the measured gap by 0.3 eV on average, and was up to about 1 eV too narrow in ionic ones.", "Coordinates of k are in the reciprocal axes of the conventional cell.", "The remaining notes are on the crystal's structure and ground state.", "The gap in r²SCAN+rVV10 is typically 20 to 30% too narrow, by our tests."], "caution": "Some of these results are doubtful; see the notes after them.", "values": {"refractive_index_at_long_wavelengths": 2.03, "electronic_permittivity": 4.13, "refractive_index_at_589_nm": 2.12, "refractive_index_at_589_nm_by_polarisation": {"along b": 1.99, "at 62° from a": 2.17, "at 23° from c": 2.2}, "birefringence_at_long_wavelengths": 0.166, "birefringence_at_589_nm": 0.203, "abbe_number": 15, "onset_of_direct_absorption_at_1_per_μm_eV": 3.17, "onset_above_band_gap_eV": 0.36, "onset_of_direct_absorption_at_10_per_μm_eV": 3.75, "direct_absorption_at_589_nm_per_μm": 0, "efficiency_of_an_ideal_solar_cell_0.5_μm_thick_by_direct_absorption_percent": 2.7}, "structure": {"cell": {"a": 13.988, "b": 7.047, "c": 10.175, "beta": 128.3}, "sites": [["Cs", "4i", 0.2077, 0, 0.8279], ["K", "4i", 0.4171, 0, 0.6437], ["Ge", "4i", 0.1211, 0, 0.1871], ["Se", "4i", 0.1164, 0, 0.4081], ["Se", "4i", 0.311, 0, 0.2542], ["S", "4g", 0, 0.2389, 0]], "relaxed_in": "r²SCAN+rVV10", "starting_structure": "a calculated one from the Open Quantum Materials Database"}, "ground_state": {"method": "r²SCAN+rVV10", "program": "dft", "energy_above_hull_meV_per_atom": 5, "magnetic_order": "none"}, "notes_on_the_results": {"notes": ["Every transition is moved up by 0.69 eV, which makes the least direct gap 2.90 eV, as in HSE06. The band gap in HSE06 is 2.81 eV, and without phonons nothing is absorbed between the two.", "The transition across r²SCAN+rVV10's least direct gap, at the zone-boundary point k = (1, 0, −0.5), is forbidden or nearly so: its Kane energy 2|p|²/m is under 0.01 eV. The first transition at that point whose mean Kane energy is 1 eV or more lies 1.43 eV higher.", "Some polarisation reaches 1 per μm at 3.10 eV, and at 3.38 eV all of them do, a spread of 0.28 eV. The first polarisation lies along b and the last at 21° from a, 90° apart.", "Up to 10 eV, the mean ε₂, smoothed by 0.1 eV, has peaks of 3.7 at 4.7 eV, 5.9 at 6.4 eV, 8.4 at 7.1 eV and 6.0 at 8.3 eV.", "Sunlight (AM1.5G) offers 3.0 mA/cm² above the band gap of 2.81 eV, of which a film 500 nm thick on a mirror, with no reflection at its front, absorbs 1.2 by direct transitions. With only the radiative loss of a perfect absorber with that gap, a film's efficiency would be 2.7%.", "Spin–orbit coupling, which is left out, narrows the band gap by 0.05 eV, and may move the onsets by as much."]}, "run_times": {"this_property": ["HSE06 single point with band energies (12 atoms, 30 k-points, bands at 4 k-points): 30 s on 16 vCPUs (Intel Xeon).", "r²SCAN+rVV10 single point with independent-particle optics (12 atoms, 45 k-points, 138 bands, k·p interpolation between the k-points): 2.0 min on 4 vCPUs (Intel Xeon).", "r²SCAN+rVV10 single point with independent-particle optics (12 atoms, 45 k-points, 1 k-point for the optics, 24 empty bands): 36 s on 4 vCPUs (Intel Xeon).", "Together these used 18 vCPU-minutes."]}}